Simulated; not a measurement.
{"series": "the reactions of one O vacancy (at O200, a vacancy of O) in a stack of SiO₂ on strained Si₀.₅Ge₀.₅(001), by the reagent", "what_changes": "the reagent", "about": "These values are gathered from the members' own records, and the series may have further members that aren't given here. A pair of members is compared in the methods that have both. The methods disagree on it if two put it in opposite orders, each by more than any stated margin, and it's otherwise too close to tell if one is within that margin. Signs are counted likewise. A percentage is null where the mean size is within the margin. Agreement between methods doesn't show that they're right.", "quantities": [{"quantity": "the barrier from the start, in eV", "methods_and_checks": ["Plane-wave PAW DFT, with waves that fade out about a cutoff of 510 eV and end at 561, the one k-point (¼, ¼, ¼) and 0.01 eV of Gaussian smearing. A learned potential proposed each route, and r²SCAN and HSE06 each relaxed its ends and its elastic band, unless a member's note says otherwise. The other hybrids are single points on HSE06's path, and the other functionals on r²SCAN's. Each member has its own lowest route, so the partner atoms can differ, as well as what the series changes. A route has a start and an end. Each is this route's own local minimum, with the reactants or the products side by side, and their lowest form can lie well under it. A site alone was relaxed once from the clean stack's structure, with no search for lower forms. Against 10 measured activation energies of H₂'s reaction with dangling bonds and of the H's loss, with zero-point terms, HSE06 was 0.35 eV off on average (16% of their size). That missed our marks, but beat predicting no change between like cases. The others' mean misses were: HISS 0.36 eV (17%), r²SCAN 0.39 eV (18%). At the Si and Ge of a channel, its barriers counted from H₂ in the gas were on average 0.33 eV too low (21%), and its energies to free an H atom 0.48 eV too high (18%). Some of the measured barriers count from H₂ dissolved in the oxide, which could move that first error by 0.1 eV (6%) either way. Those are all in Si, SiGe, SiC or SiO₂, and no other material's, passivant's or step's energy was checked. On SiO₂ on strained Si₀.₅Ge₀.₅(001): The disorder of so small a cell leaves a built-in field of about 0.5 V/nm in the film, in HSE06, which shifts its levels with depth."], "members": [{"member": "HF", "note": "The step is Si–Si + HF → Si–F + H–Si. In HSE06 and r²SCAN the program warned that an end may lie above its minimum, which would make the barrier from it too low. In HSE06 the path from the start has to climb at least 1.44 eV out of a well past the top, which is more than its barrier. So no rate is given that way. In HSE06 the path passes a well of at least 1.44 eV, so it is more than one step, and only one of its tops was climbed. In HSE06 the path dips at least 0.88 eV under its end on that side of the top, so the barrier from that dip is higher. In r²SCAN the path passes a well of at least 0.78 eV, so it is more than one step, and only one of its tops was climbed. In r²SCAN the path dips at least 0.66 eV under its end on that side of the top, so the barrier from that dip is higher. In r²SCAN another route's end, with the products placed otherwise, lies 0.75 eV under this one's, so the barrier from there is that much higher.", "HSE06": 1.16, "HISS": 1.19, "r²SCAN": 1.06, "r²SCAN+rVV10": 1.07, "RPBE": 1.13}, {"member": "H₂", "note": "The step is Si–Si + H₂ → Si–H + H–Si. In HSE06 and r²SCAN an atom over 5 Å away moves by over 0.4 Å between the ends, so the energies may include a change in the stack itself.", "HSE06": 1.84, "HISS": 1.92, "r²SCAN": 1.8, "r²SCAN+rVV10": 1.81, "RPBE": 1.9}], "agreement": {"margin": 0.05, "all methods": {"on_each_member's_sign": {"agree": 2, "disagree": 0}, "on_each_pair's_order": {"agree": 1, "disagree": 0}}, "HISS against HSE06": {"on_each_member's_sign": {"agree": 2, "disagree": 0}, "on_each_pair's_order": {"agree": 1, "disagree": 0}, "mean_difference": 0.055, "mean_absolute_difference_as_percent_of_the_mean_size": 3.7, "mean_absolute_difference_in_changes_between_members_as_percent_of_their_mean_size": 7.4}, "r²SCAN against HSE06": {"on_each_member's_sign": {"agree": 2, "disagree": 0}, "on_each_pair's_order": {"agree": 1, "disagree": 0}, "mean_difference": -0.07, "mean_absolute_difference_as_percent_of_the_mean_size": 4.7, "mean_absolute_difference_in_changes_between_members_as_percent_of_their_mean_size": 8.8}, "r²SCAN+rVV10 against HSE06": {"on_each_member's_sign": {"agree": 2, "disagree": 0}, "on_each_pair's_order": {"agree": 1, "disagree": 0}, "mean_difference": -0.06, "mean_absolute_difference_as_percent_of_the_mean_size": 4.0, "mean_absolute_difference_in_changes_between_members_as_percent_of_their_mean_size": 8.8}, "RPBE against HSE06": {"on_each_member's_sign": {"agree": 2, "disagree": 0}, "on_each_pair's_order": {"agree": 1, "disagree": 0}, "mean_difference": 0.015, "mean_absolute_difference_as_percent_of_the_mean_size": 3.0, "mean_absolute_difference_in_changes_between_members_as_percent_of_their_mean_size": 13.2}}}, {"quantity": "the reverse barrier, in eV", "methods_and_checks": ["Plane-wave PAW DFT, with waves that fade out about a cutoff of 510 eV and end at 561, the one k-point (¼, ¼, ¼) and 0.01 eV of Gaussian smearing. A learned potential proposed each route, and r²SCAN and HSE06 each relaxed its ends and its elastic band, unless a member's note says otherwise. The other hybrids are single points on HSE06's path, and the other functionals on r²SCAN's. Each member has its own lowest route, so the partner atoms can differ, as well as what the series changes. A route has a start and an end. Each is this route's own local minimum, with the reactants or the products side by side, and their lowest form can lie well under it. A site alone was relaxed once from the clean stack's structure, with no search for lower forms. Against 10 measured activation energies of H₂'s reaction with dangling bonds and of the H's loss, with zero-point terms, HSE06 was 0.35 eV off on average (16% of their size). That missed our marks, but beat predicting no change between like cases. The others' mean misses were: HISS 0.36 eV (17%), r²SCAN 0.39 eV (18%). At the Si and Ge of a channel, its barriers counted from H₂ in the gas were on average 0.33 eV too low (21%), and its energies to free an H atom 0.48 eV too high (18%). Some of the measured barriers count from H₂ dissolved in the oxide, which could move that first error by 0.1 eV (6%) either way. Those are all in Si, SiGe, SiC or SiO₂, and no other material's, passivant's or step's energy was checked. On SiO₂ on strained Si₀.₅Ge₀.₅(001): The disorder of so small a cell leaves a built-in field of about 0.5 V/nm in the film, in HSE06, which shifts its levels with depth."], "members": [{"member": "HF", "note": "The step is Si–Si + HF → Si–F + H–Si. In HSE06 and r²SCAN the program warned that an end may lie above its minimum, which would make the barrier from it too low. In HSE06 the path from the start has to climb at least 1.44 eV out of a well past the top, which is more than its barrier. So no rate is given that way. In HSE06 the path passes a well of at least 1.44 eV, so it is more than one step, and only one of its tops was climbed. In HSE06 the path dips at least 0.88 eV under its end on that side of the top, so the barrier from that dip is higher. In r²SCAN the path passes a well of at least 0.78 eV, so it is more than one step, and only one of its tops was climbed. In r²SCAN the path dips at least 0.66 eV under its end on that side of the top, so the barrier from that dip is higher. In r²SCAN another route's end, with the products placed otherwise, lies 0.75 eV under this one's, so the barrier from there is that much higher.", "HSE06": 1.69, "HISS": 1.95, "r²SCAN": 1.68, "r²SCAN+rVV10": 1.65, "RPBE": 1.49}, {"member": "H₂", "note": "The step is Si–Si + H₂ → Si–H + H–Si. In HSE06 and r²SCAN an atom over 5 Å away moves by over 0.4 Å between the ends, so the energies may include a change in the stack itself.", "HSE06": 2.46, "HISS": 2.77, "r²SCAN": 2.35, "r²SCAN+rVV10": 2.32, "RPBE": 2.1}], "agreement": {"margin": 0.05, "all methods": {"on_each_member's_sign": {"agree": 2, "disagree": 0}, "on_each_pair's_order": {"agree": 1, "disagree": 0}}, "HISS against HSE06": {"on_each_member's_sign": {"agree": 2, "disagree": 0}, "on_each_pair's_order": {"agree": 1, "disagree": 0}, "mean_difference": 0.285, "mean_absolute_difference_as_percent_of_the_mean_size": 13.7, "mean_absolute_difference_in_changes_between_members_as_percent_of_their_mean_size": 6.5}, "r²SCAN against HSE06": {"on_each_member's_sign": {"agree": 2, "disagree": 0}, "on_each_pair's_order": {"agree": 1, "disagree": 0}, "mean_difference": -0.06, "mean_absolute_difference_as_percent_of_the_mean_size": 2.9, "mean_absolute_difference_in_changes_between_members_as_percent_of_their_mean_size": 13.0}, "r²SCAN+rVV10 against HSE06": {"on_each_member's_sign": {"agree": 2, "disagree": 0}, "on_each_pair's_order": {"agree": 1, "disagree": 0}, "mean_difference": -0.09, "mean_absolute_difference_as_percent_of_the_mean_size": 4.3, "mean_absolute_difference_in_changes_between_members_as_percent_of_their_mean_size": 13.0}, "RPBE against HSE06": {"on_each_member's_sign": {"agree": 2, "disagree": 0}, "on_each_pair's_order": {"agree": 1, "disagree": 0}, "mean_difference": -0.28, "mean_absolute_difference_as_percent_of_the_mean_size": 13.5, "mean_absolute_difference_in_changes_between_members_as_percent_of_their_mean_size": 20.8}}}, {"quantity": "the reaction energy, in eV", "methods_and_checks": ["Plane-wave PAW DFT, with waves that fade out about a cutoff of 510 eV and end at 561, the one k-point (¼, ¼, ¼) and 0.01 eV of Gaussian smearing. A learned potential proposed each route, and r²SCAN and HSE06 each relaxed its ends and its elastic band, unless a member's note says otherwise. The other hybrids are single points on HSE06's path, and the other functionals on r²SCAN's. Each member has its own lowest route, so the partner atoms can differ, as well as what the series changes. A route has a start and an end. Each is this route's own local minimum, with the reactants or the products side by side, and their lowest form can lie well under it. A site alone was relaxed once from the clean stack's structure, with no search for lower forms. Against 10 measured activation energies of H₂'s reaction with dangling bonds and of the H's loss, with zero-point terms, HSE06 was 0.35 eV off on average (16% of their size). That missed our marks, but beat predicting no change between like cases. The others' mean misses were: HISS 0.36 eV (17%), r²SCAN 0.39 eV (18%). At the Si and Ge of a channel, its barriers counted from H₂ in the gas were on average 0.33 eV too low (21%), and its energies to free an H atom 0.48 eV too high (18%). Some of the measured barriers count from H₂ dissolved in the oxide, which could move that first error by 0.1 eV (6%) either way. Those are all in Si, SiGe, SiC or SiO₂, and no other material's, passivant's or step's energy was checked. On SiO₂ on strained Si₀.₅Ge₀.₅(001): The disorder of so small a cell leaves a built-in field of about 0.5 V/nm in the film, in HSE06, which shifts its levels with depth."], "members": [{"member": "HF", "note": "The step is Si–Si + HF → Si–F + H–Si. In HSE06 and r²SCAN the program warned that an end may lie above its minimum, which would make the barrier from it too low. In HSE06 the path from the start has to climb at least 1.44 eV out of a well past the top, which is more than its barrier. So no rate is given that way. In HSE06 the path passes a well of at least 1.44 eV, so it is more than one step, and only one of its tops was climbed. In HSE06 the path dips at least 0.88 eV under its end on that side of the top, so the barrier from that dip is higher. In r²SCAN the path passes a well of at least 0.78 eV, so it is more than one step, and only one of its tops was climbed. In r²SCAN the path dips at least 0.66 eV under its end on that side of the top, so the barrier from that dip is higher. In r²SCAN another route's end, with the products placed otherwise, lies 0.75 eV under this one's, so the barrier from there is that much higher.", "HSE06": -0.54, "HISS": -0.75, "r²SCAN": -0.62, "r²SCAN+rVV10": -0.58, "RPBE": -0.36}, {"member": "H₂", "note": "The step is Si–Si + H₂ → Si–H + H–Si. In HSE06 and r²SCAN an atom over 5 Å away moves by over 0.4 Å between the ends, so the energies may include a change in the stack itself.", "HSE06": -0.62, "HISS": -0.85, "r²SCAN": -0.55, "r²SCAN+rVV10": -0.5, "RPBE": -0.2}], "agreement": {"margin": 0.05, "all methods": {"on_each_member's_sign": {"agree": 2, "disagree": 0}, "on_each_pair's_order": {"agree": 0, "disagree": 1}}, "HISS against HSE06": {"on_each_member's_sign": {"agree": 2, "disagree": 0}, "on_each_pair's_order": {"agree": 1, "disagree": 0}, "mean_difference": -0.22, "mean_absolute_difference_as_percent_of_the_mean_size": 37.9, "mean_absolute_difference_in_changes_between_members_as_percent_of_their_mean_size": 25.0}, "r²SCAN against HSE06": {"on_each_member's_sign": {"agree": 2, "disagree": 0}, "on_each_pair's_order": {"agree": 0, "disagree": 1}, "mean_difference": -0.005, "mean_absolute_difference_as_percent_of_the_mean_size": 12.9, "mean_absolute_difference_in_changes_between_members_as_percent_of_their_mean_size": 187.5}, "r²SCAN+rVV10 against HSE06": {"on_each_member's_sign": {"agree": 2, "disagree": 0}, "on_each_pair's_order": {"agree": 0, "disagree": 1}, "mean_difference": 0.04, "mean_absolute_difference_as_percent_of_the_mean_size": 13.8, "mean_absolute_difference_in_changes_between_members_as_percent_of_their_mean_size": 200.0}, "RPBE against HSE06": {"on_each_member's_sign": {"agree": 2, "disagree": 0}, "on_each_pair's_order": {"agree": 0, "disagree": 1}, "mean_difference": 0.3, "mean_absolute_difference_as_percent_of_the_mean_size": 51.7, "mean_absolute_difference_in_changes_between_members_as_percent_of_their_mean_size": 300.0}}}, {"quantity": "the top's height over the separated reactants, with the site neutral, any molecule in the gas and any carrier at the band edge of Si₀.₅Ge₀.₅, in eV", "methods_and_checks": ["Plane-wave PAW DFT, with waves that fade out about a cutoff of 510 eV and end at 561, the one k-point (¼, ¼, ¼) and 0.01 eV of Gaussian smearing. A learned potential proposed each route, and r²SCAN and HSE06 each relaxed its ends and its elastic band, unless a member's note says otherwise. The other hybrids are single points on HSE06's path, and the other functionals on r²SCAN's. Each member has its own lowest route, so the partner atoms can differ, as well as what the series changes. A route has a start and an end. Each is this route's own local minimum, with the reactants or the products side by side, and their lowest form can lie well under it. A site alone was relaxed once from the clean stack's structure, with no search for lower forms. Against 10 measured activation energies of H₂'s reaction with dangling bonds and of the H's loss, with zero-point terms, HSE06 was 0.35 eV off on average (16% of their size). That missed our marks, but beat predicting no change between like cases. The others' mean misses were: HISS 0.36 eV (17%), r²SCAN 0.39 eV (18%). At the Si and Ge of a channel, its barriers counted from H₂ in the gas were on average 0.33 eV too low (21%), and its energies to free an H atom 0.48 eV too high (18%). Some of the measured barriers count from H₂ dissolved in the oxide, which could move that first error by 0.1 eV (6%) either way. Those are all in Si, SiGe, SiC or SiO₂, and no other material's, passivant's or step's energy was checked. On SiO₂ on strained Si₀.₅Ge₀.₅(001): The disorder of so small a cell leaves a built-in field of about 0.5 V/nm in the film, in HSE06, which shifts its levels with depth."], "members": [{"member": "HF", "note": "The step is Si–Si + HF → Si–F + H–Si. In HSE06 and r²SCAN the program warned that an end may lie above its minimum, which would make the barrier from it too low. In HSE06 the path from the start has to climb at least 1.44 eV out of a well past the top, which is more than its barrier. So no rate is given that way. In HSE06 the path passes a well of at least 1.44 eV, so it is more than one step, and only one of its tops was climbed. In HSE06 the path dips at least 0.88 eV under its end on that side of the top, so the barrier from that dip is higher. In r²SCAN the path passes a well of at least 0.78 eV, so it is more than one step, and only one of its tops was climbed. In r²SCAN the path dips at least 0.66 eV under its end on that side of the top, so the barrier from that dip is higher. In r²SCAN another route's end, with the products placed otherwise, lies 0.75 eV under this one's, so the barrier from there is that much higher.", "HSE06": 1.15, "HISS": 1.13, "r²SCAN": 0.85, "r²SCAN+rVV10": 0.7, "RPBE": 1.52}, {"member": "H₂", "note": "The step is Si–Si + H₂ → Si–H + H–Si. In HSE06 and r²SCAN an atom over 5 Å away moves by over 0.4 Å between the ends, so the energies may include a change in the stack itself.", "HSE06": 2.13, "HISS": 2.15, "r²SCAN": 2.01, "r²SCAN+rVV10": 1.93, "RPBE": 2.49}], "agreement": {"margin": 0.05, "all methods": {"on_each_member's_sign": {"agree": 2, "disagree": 0}, "on_each_pair's_order": {"agree": 1, "disagree": 0}}, "HISS against HSE06": {"on_each_member's_sign": {"agree": 2, "disagree": 0}, "on_each_pair's_order": {"agree": 1, "disagree": 0}, "mean_difference": 0.0, "mean_absolute_difference_as_percent_of_the_mean_size": 1.2, "mean_absolute_difference_in_changes_between_members_as_percent_of_their_mean_size": 4.1}, "r²SCAN against HSE06": {"on_each_member's_sign": {"agree": 2, "disagree": 0}, "on_each_pair's_order": {"agree": 1, "disagree": 0}, "mean_difference": -0.21, "mean_absolute_difference_as_percent_of_the_mean_size": 12.8, "mean_absolute_difference_in_changes_between_members_as_percent_of_their_mean_size": 18.4}, "r²SCAN+rVV10 against HSE06": {"on_each_member's_sign": {"agree": 2, "disagree": 0}, "on_each_pair's_order": {"agree": 1, "disagree": 0}, "mean_difference": -0.325, "mean_absolute_difference_as_percent_of_the_mean_size": 19.8, "mean_absolute_difference_in_changes_between_members_as_percent_of_their_mean_size": 25.5}, "RPBE against HSE06": {"on_each_member's_sign": {"agree": 2, "disagree": 0}, "on_each_pair's_order": {"agree": 1, "disagree": 0}, "mean_difference": 0.365, "mean_absolute_difference_as_percent_of_the_mean_size": 22.3, "mean_absolute_difference_in_changes_between_members_as_percent_of_their_mean_size": 1.0}}}]}